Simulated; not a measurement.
{"formula": "Ba6Rh2Te", "space_group": "P-31m", "property": "electric field gradients and quadrupole couplings", "method": {"name": "r²SCAN", "program": "dft", "known_error": "In our tests on 74 crystals, none a known magnet or with a U, 83 quadrupole couplings lay typically 10% from the measured ones, but small ones can be far off, and in four salts with nearly degenerate d orbitals Fe's Mössbauer splittings were mostly 1.6 to 3 times too large."}, "notes": ["The gradients are for atoms at rest. Vzz is the tensor's principal value of largest size. A coupling is the size of eQVzz/h, for the isotope's tabulated quadrupole moment Q (Stone, IAEA, INDC(NDS)-0833, 2021).", "Spin–orbit coupling is left out, which can move the gradients at and beside Te. In our tests it moved some heavy elements' by next to nothing, and Bi's in Bi₂Se₃ by over half.", "The gradients are those of the magnetic state, whose order, uneven filling of the orbitals or slight distortion can give a site a gradient or an asymmetry that the structure's symmetry forbids. Where it makes a site's atoms differ, the largest is given. An NQR line leaves out the hyperfine field of that order, which would split it.", "The remaining notes are on the crystal's structure and ground state.", "r²SCAN can give a metal moments that are too large, or that the real one lacks, and can choose the wrong order."], "caution": "Some of these results are doubtful; see the notes after them.", "values": {"sites": {"Ba": {"Vzz_1e21_V_per_m2": -9.26, "asymmetry": 0.84, "Vzz_axis": "at 49° to its shortest bond (to Rh)", "isotope": "137Ba", "quadrupole_coupling_size_MHz": 52.8, "highest_NQR_line_MHz": 29.4}, "Rh": {"Vzz_1e21_V_per_m2": -3.08, "asymmetry": 0.0}, "Te": {"Vzz_1e21_V_per_m2": 0.25, "asymmetry": 0.0}}}, "structure": {"cell": {"a": 7.909, "c": 7.745}, "sites": [["Ba", "6k", 0.3542, 0, 0.2215], ["Rh", "2c", "1/3", "2/3", 0], ["Te", "1b", 0, 0, 0.5]], "relaxed_in": "r²SCAN", "starting_structure": "a calculated one from the Alexandria database"}, "ground_state": {"method": "r²SCAN", "program": "dft", "energy_above_hull_meV_per_atom": 86, "magnetic_order": "ferromagnetic"}, "notes_on_the_results": {"notes": ["At Rh and Te, a coarser mesh of k-points may change the gradient by up to a quarter, or by 0.04 × 10²¹ V/m² where it is small.", "Where the asymmetry is near 1, Vzz's sign and axis say little."]}, "run_times": {"this_property": ["r²SCAN single point with electric field gradients, 2 runs (9 atoms, spin-polarised): 60 s (576 k-points) and 1.7 min (1,200 k-points) on 16 vCPUs (AMD EPYC)."]}}